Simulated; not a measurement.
{"formula": "Ba4CaS5", "space_group": "R-3m", "property": "effective masses", "method": {"name": "r²SCAN+rVV10 without spin–orbit coupling or phonons, as the bare bands' conductivity masses, averaged over each edge's carriers at 300 K", "program": "The DFT code and BoltzTraP2 26.3.1", "known_error": "In our tests against HSE06 with spin–orbit coupling, r²SCAN's mean masses were 8% off for the electrons of 12 semiconductors and 13% off for the holes of nine, which were mostly too light."}, "notes": ["A carrier's mass is the harmonic mean over directions.", "The distance to the next band is the least at one k-point, among the states within 0.1 eV of the edge.", "Coordinates of k are in the reciprocal axes of the conventional cell.", "The remaining notes are on the crystal's structure and ground state.", "The gap in r²SCAN+rVV10 is typically 20 to 30% too narrow, by our tests."], "values": {"electron_mass_mₑ": 0.46, "electron_masses_by_direction_mₑ": {"in the ab plane": 0.44, "along c": 0.49}, "electron_density_of_states_mass_mₑ": 1.1, "effective_density_of_conduction_states_at_300_K_per_cm3": 2.9e+19, "conduction_bottom_at": "zone-boundary point k = (0, 0.5, 1)", "distance_to_the_next_conduction_band_eV": 0.48, "hole_mass_mₑ": 1.6, "hole_masses_by_direction_mₑ": {"in the ab plane": 1.6, "along c": 1.8}, "hole_density_of_states_mass_mₑ": 1.6, "effective_density_of_valence_states_at_300_K_per_cm3": 5.2e+19, "valence_top_at": "Γ", "distance_to_the_next_valence_band_eV": 0.03}, "structure": {"cell": {"a": 4.413, "c": 54.338}, "sites": [["Ba", "6c", 0, 0, 0.2014], ["Ba", "6c", 0, 0, 0.3959], ["Ca", "3a", 0, 0, 0], ["S", "3b", 0, 0, 0.5], ["S", "6c", 0, 0, 0.0973], ["S", "6c", 0, 0, 0.3054]], "relaxed_in": "r²SCAN+rVV10", "starting_structure": "a calculated one from the Alexandria database"}, "ground_state": {"method": "r²SCAN+rVV10", "program": "dft", "energy_above_hull_meV_per_atom": 33, "magnetic_order": "none"}, "run_times": {"this_property": ["r²SCAN+rVV10 single point with band energies (10 atoms, 25 k-points, bands at 24 k-points): 10 s on 4 vCPUs (AMD EPYC).", "r²SCAN+rVV10 single point with band energies, 5 runs (10 atoms, 25 k-points): from 13 s to 21 s (both of those: bands at 320 k-points) on 16 vCPUs (AMD EPYC), summing to 83 s.", "BoltzTraP2, band interpolation and Boltzmann transport (10 atoms, 8 bands, 523 irreducible k-points): 15 s on 4 vCPUs (Intel Xeon).", "Together these used 24 vCPU-minutes."]}}